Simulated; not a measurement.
{"material": "HfC on diamond(111)", "family": "contacts to diamond", "design": {"semiconductor": "diamond", "face": "(111)", "contact": "HfC", "termination": null}, "name": "HfC on diamond(111)", "semiconductor": "diamond", "semiconductor_face": "(111)", "contact": "HfC", "contact_structure": "rock salt", "contact_space_group": "Fm-3m", "spin": "none, so any magnetic order is left out", "terminating_element": null, "segregated_element": null, "method": "Periodic cells of alternating semiconductor and contact, each with two interfaces and its own orientation of the contact, which takes the strain. The learned potential PET-MAD chose each cell's endings and arrangement. Our DFT code then relaxed all but the semiconductor's middle in r²SCAN (PAW, 480 eV). A barrier joins r²SCAN's Fermi level to the bulk's HSE06 band edges through the electrostatic potential in that middle, with spin–orbit coupling in the valence edge. It and the interface energy are means of the cell's two interfaces. The interface energy is against the bulk semiconductor and the strained contact, whose strain energy is the learned potential's, at the chemical potentials given, which are in the middle of any range that is left free, and against the pure element for any added atoms. That with no reservoir has each cell at the potentials that favour it least, of those that the two crystals allow. A relaxation has settled once its forces are under 0.12 eV/Å and the next step promises under 0.03 eV, or once they are under 0.35 eV/Å and two steps have gained under 0.03 eV.", "check_against_measurements": {"summary": "This method failed its comparison with measurements on such contacts. Against published hole barriers of 38 contacts on bare or terminated diamond, it was 0.62 eV off (root mean square), and 0.31 eV too high on average. The difference between two contacts or terminations was 0.66 eV off, which ties with the 0.67 eV of predicting none. Compounds and interface energies are unchecked. That comparison came before terminated faces were made to keep their order, and a rerun of most of those cases was no better. The calculated gap is 5.30 eV, against a measured 5.47 (as quoted by Baumann and Nemanich, Journal of Applied Physics 83, 2072, 1998). So these values are this method's, and aren't known to be a real contact's.", "properties": {}}, "notes": ["every interface is clean and at 0 K; the search lets the outer 3 to 4 Å of each crystal mix, which for a reactive metal can take up most or all of the contact, as that may be only 11 Å thick", "the search is short and can miss the lowest arrangement, and the barriers have no image lowering or band bending", "the k-mesh is shifted to leave out the zone's centre, so states at a band's very edge aren't sampled; a negative barrier means that the Fermi level lies in the band, and its size is rough", "VASP supplied the band edges' small steps from the k-mesh to the true extrema, and the spin–orbit shift"], "electron_barrier_eV": 4.24, "hole_barrier_eV": 1.06, "hse06_band_gap_eV": 5.3, "interface_energy_J_per_m2": 3.52, "interface_energy_with_no_reservoir_J_per_m2": 3.52, "values_are": "means over the cells", "cells_without_a_result": 0, "barrier_standard_error_eV": 0.1, "barrier_standard_error_is": "from the 0.14 eV by which such a contact's cells usually scatter", "chemical_potentials_against_the_elements_eV": {"C": 0.0, "Hf": -2.28}, "cells": [{"contact_face": "(111)", "contact_strains_percent": [1.5, 1.5], "area_angstrom2": 38.4, "formula": "C160Hf24", "electron_barrier_eV": 4.23, "hole_barrier_eV": 1.07, "interface_energy_J_per_m2": 3.48, "rough_electron_barriers_at_the_semiconductors_upper_and_lower_faces_from_the_field_in_its_middle_eV": [4.16, 4.29], "k_mesh": [6, 6, 1], "largest_force_eV_per_angstrom": 0.196, "relaxation_settled": true, "thickest_mixed_layer_angstrom": 0.0, "contact_atoms": 44, "contact_atoms_over_3.6_angstrom_from_the_semiconductors": 28, "structure_from_the_learned_potential": {"lattice_angstrom": [[-1.259, 6.541, 0.0], [-5.035, -4.361, 0.0], [1.251, 1.446, 36.091]], "species": ["Hf", "Hf", "Hf", "Hf", "C", "C", "C", "C", "Hf", "Hf", "Hf", "Hf", "C", "C", "C", "C", "C", "C", "C", "C", "C", "C", "C", "C", "C", "C", "C", "C", "C", "C", "C", "C", "C", "C", "C", "C", "C", "C", "C", "C", "C", "C", "C", "C", "C", "C", "C", "C", "C", "C", "C", "C", "C", "C", "C", "C", "C", "C", "C", "C", "C", "C", "C", "C", "C", "C", "C", "C", "C", "C", "C", "C", "C", "C", "C", "C", "C", "C", "C", "C", "C", "C", "C", "C", "C", "C", "C", "C", "C", "C", "C", "C", "C", "C", "C", "C", "C", "C", "C", "C", "C", "C", "C", "C", "C", "C", "C", "C", "C", "C", "C", "C", "C", "C", "C", "C", "C", "C", "C", "C", "C", "C", "C", "C", "C", "C", "C", "C", "C", "C", "C", "C", "C", "C", "C", "C", "C", "C", "C", "C", "C", "C", "C", "C", "C", "C", "C", "C", "C", "C", "C", "C", "Hf", "Hf", "Hf", "Hf", "C", "C", "C", "C", "Hf", "Hf", "Hf", "Hf", "C", "C", "C", "C", "Hf", "Hf", "Hf", "Hf", "C", "C", "C", "C", "Hf", "Hf", "Hf", "Hf", "C", "C", "C", "C"], "cartesian_positions_angstrom": [[-1.238, 1.468, -13.091], [-4.395, 2.52, -13.091], [-1.906, 4.727, -13.09], [-3.772, -0.728, -13.061], [-2.514, 2.902, -11.728], [-4.97, 0.759, -11.605], [-4.464, -2.513, -11.604], [-1.884, -0.439, -11.604], [-2.988, 1.106, -10.47], [-3.834, 4.217, -10.471], [-0.717, 3.394, -10.47], [-6.29, 2.178, -10.447], [-2.518, 2.906, -8.528], [-5.031, 2.914, -8.517], [-1.25, 5.078, -8.517], [-1.268, 0.732, -8.519], [-2.518, -1.438, -8.441], [-3.787, 0.708, -8.438], [-5.016, -1.459, -8.438], [-2.522, 1.452, -8.012], [-1.254, 3.629, -8.014], [-3.777, 3.635, -8.013], [-5.036, -2.904, -8.001], [-1.258, -0.728, -8.004], [-5.027, 1.453, -8.002], [-3.772, -0.734, -7.954], [-1.253, -0.718, -6.424], [-2.515, 1.463, -6.427], [-1.262, 3.64, -6.427], [-5.041, 1.462, -6.424], [-5.032, -2.917, -6.422], [-3.776, 3.633, -6.427], [-3.776, -0.723, -6.403], [-3.778, 2.183, -5.92], [-2.52, 4.367, -5.921], [-1.254, 2.182, -5.918], [-2.516, 0.01, -5.913], [-5.039, 0.004, -5.914], [-3.775, -2.182, -5.913], [-6.294, 2.181, -5.904], [-2.518, 4.361, -4.375], [-3.772, 2.188, -4.375], [-2.512, 0.006, -4.369], [-6.298, 2.181, -4.363], [-3.779, -2.183, -4.369], [-1.261, 2.184, -4.37], [-5.036, 0.009, -4.372], [-5.038, -1.447, -3.856], [-1.261, 5.088, -3.853], [-3.774, 0.736, -3.858], [-5.035, 2.905, -3.855], [-1.259, 0.733, -3.85], [-2.517, 2.911, -3.852], [-2.517, -1.453, -3.859], [-5.036, -1.454, -2.313], [-1.259, 5.088, -2.313], [-3.777, 0.727, -2.313], [-5.036, 2.907, -2.313], [-1.259, 0.727, -2.313], [-2.518, 2.907, -2.313], [-2.518, -1.454, -2.313], [-3.777, -0.727, -1.799], [-5.036, 1.454, -1.799], [-2.518, 1.454, -1.799], [-3.777, 3.634, -1.799], [-5.036, -2.907, -1.799], [-1.259, 3.634, -1.799], [-1.259, -0.727, -1.799], [-3.777, -0.727, -0.257], [-5.036, 1.454, -0.257], [-2.518, 1.454, -0.257], [-3.777, 3.634, -0.257], [-5.036, -2.907, -0.257], [-1.259, 3.634, -0.257], [-1.259, -0.727, -0.257], [-2.518, 0.0, 0.257], [-3.777, 2.18, 0.257], [-1.259, 2.18, 0.257], [-2.518, 4.361, 0.257], [-3.777, -2.18, 0.257], [-5.036, 0.0, 0.257], [-1.259, 6.541, 0.257], [-2.518, 0.0, 1.799], [-3.777, 2.18, 1.799], [-1.259, 2.18, 1.799], [-2.518, 4.361, 1.799], [-3.777, -2.18, 1.799], [-5.036, 0.0, 1.799], [-1.259, 6.541, 1.799], [-1.259, 0.727, 2.313], [-2.518, 2.907, 2.313], [-5.036, -1.454, 2.313], [-1.259, 5.088, 2.313], [-2.518, -1.454, 2.313], [-3.777, 0.727, 2.313], [-5.036, 2.907, 2.313], [-1.261, 0.727, 3.853], [-2.519, 2.91, 3.855], [-5.038, -1.452, 3.856], [-1.259, 5.088, 3.853], [-2.52, -1.456, 3.853], [-3.778, 0.727, 3.853], [-5.038, 2.907, 3.854], [-2.518, 1.454, 4.361], [-5.037, 1.454, 4.36], [-3.777, -0.726, 4.362], [-3.78, 3.634, 4.363], [-5.038, -2.907, 4.361], [-1.26, -0.728, 4.354], [-1.261, 3.637, 4.366], [-2.519, 1.451, 5.9], [-5.038, 1.45, 5.898], [-3.782, 3.63, 5.9], [-3.777, -0.728, 5.902], [-5.035, -2.908, 5.9], [-1.261, 3.633, 5.906], [-1.261, -0.728, 5.893], [-2.523, 4.361, 6.408], [-1.261, 2.176, 6.413], [-5.036, 0.0, 6.417], [-3.78, 2.176, 6.408], [-2.517, -0.003, 6.414], [-5.039, -4.362, 6.409], [-3.776, -2.182, 6.416], [-1.263, 2.177, 7.958], [-2.517, 4.356, 7.959], [-3.778, 2.181, 7.951], [-5.037, 0.0, 7.961], [-3.772, -2.186, 7.961], [-2.516, -0.0, 7.964], [0.002, -0.003, 7.96], [-5.034, -1.456, 8.449], [-3.776, 0.734, 8.462], [-1.259, 0.722, 8.467], [-2.512, -1.456, 8.465], [-1.26, 5.088, 8.468], [-2.527, 2.901, 8.466], [-5.029, 2.9, 8.466], [-5.04, -1.456, 9.994], [-3.78, 0.719, 10.041], [-2.517, 2.909, 10.042], [-5.044, 2.908, 10.041], [-1.261, 0.729, 10.053], [-1.262, 5.083, 10.052], [-2.529, -1.455, 10.05], [-1.256, 3.615, 10.48], [-5.028, -2.896, 10.48], [-3.801, -0.728, 10.482], [-5.045, 1.446, 10.559], [-2.516, 1.451, 10.557], [-3.783, 3.638, 10.558], [-1.265, -0.73, 10.566], [-3.781, 2.172, 12.492], [-0.783, 1.069, 12.514], [-1.204, 4.494, 12.516], [-3.063, -1.216, 12.517], [-3.842, -2.95, 13.645], [-1.894, 2.605, 13.645], [-4.35, 0.32, 13.646], [-1.264, -0.735, 13.77], [-5.037, -1.459, 15.109], [-5.672, 1.833, 15.135], [-2.535, 0.705, 15.135], [-3.127, 3.986, 15.136], [-3.78, 2.172, 16.394], [-1.259, 4.349, 16.388], [-3.156, -1.099, 16.389], [-0.63, 1.086, 16.389], [-1.261, -0.733, 17.758], [-3.777, -2.91, 17.752], [-1.888, 2.534, 17.75], [-4.412, 0.356, 17.75], [-2.521, 0.717, 19.064], [-5.04, -1.462, 19.068], [-3.149, 3.989, 19.066], [-5.67, 1.807, 19.066], [-1.262, 4.353, 20.377], [-3.78, 2.169, 20.383], [-0.635, 1.086, 20.385], [-3.146, -1.096, 20.385], [-1.266, -0.734, 21.743], [-3.78, -2.918, 21.738], [-1.894, 2.529, 21.742], [-4.405, 0.353, 21.743]]}, "structure_relaxed_in_r2scan": {"lattice_angstrom": [[-1.259, 6.541, 0.0], [-5.035, -4.361, 0.0], [1.283, 1.41, 36.108]], "species": ["Hf", "Hf", "Hf", "Hf", "C", "C", "C", "C", "Hf", "Hf", "Hf", "Hf", "C", "C", "C", "C", "C", "C", "C", "C", "C", "C", "C", "C", "C", "C", "C", "C", "C", "C", "C", "C", "C", "C", "C", "C", "C", "C", "C", "C", "C", "C", "C", "C", "C", "C", "C", "C", "C", "C", "C", "C", "C", "C", "C", "C", "C", "C", "C", "C", "C", "C", "C", "C", "C", "C", "C", "C", "C", "C", "C", "C", "C", "C", "C", "C", "C", "C", "C", "C", "C", "C", "C", "C", "C", "C", "C", "C", "C", "C", "C", "C", "C", "C", "C", "C", "C", "C", "C", "C", "C", "C", "C", "C", "C", "C", "C", "C", "C", "C", "C", "C", "C", "C", "C", "C", "C", "C", "C", "C", "C", "C", "C", "C", "C", "C", "C", "C", "C", "C", "C", "C", "C", "C", "C", "C", "C", "C", "C", "C", "C", "C", "C", "C", "C", "C", "C", "C", "C", "C", "C", "C", "Hf", "Hf", "Hf", "Hf", "C", "C", "C", "C", "Hf", "Hf", "Hf", "Hf", "C", "C", "C", "C", "Hf", "Hf", "Hf", "Hf", "C", "C", "C", "C", "Hf", "Hf", "Hf", "Hf", "C", "C", "C", "C"], "cartesian_positions_angstrom": [[-1.259, 1.477, -13.098], [-4.422, 2.537, -13.097], [-1.923, 4.745, -13.102], [-3.793, -0.717, -13.068], [-2.529, 2.929, -11.736], [-5.004, 0.764, -11.618], [-4.452, -2.5, -11.639], [-1.912, -0.39, -11.627], [-3.007, 1.134, -10.467], [-3.843, 4.239, -10.47], [-0.74, 3.408, -10.457], [-6.312, 2.199, -10.416], [-2.522, 2.913, -8.511], [-5.031, 2.917, -8.504], [-1.267, 5.081, -8.499], [-1.276, 0.738, -8.5], [-2.525, -1.42, -8.441], [-3.805, 0.71, -8.442], [-5.01, -1.464, -8.439], [-2.531, 1.457, -7.998], [-1.259, 3.633, -7.999], [-3.781, 3.645, -7.996], [-5.04, -2.9, -7.997], [-1.269, -0.722, -7.996], [-5.039, 1.453, -8.002], [-3.781, -0.724, -7.958], [-1.255, -0.718, -6.419], [-2.519, 1.458, -6.42], [-1.262, 3.638, -6.42], [-5.042, 1.458, -6.42], [-5.042, -2.915, -6.419], [-3.777, 3.636, -6.42], [-3.781, -0.727, -6.404], [-3.78, 2.184, -5.92], [-2.518, 4.366, -5.92], [-1.262, 2.183, -5.919], [-2.521, 0.003, -5.916], [-5.04, 0.003, -5.913], [-3.783, -2.183, -5.917], [-6.295, 2.181, -5.911], [-2.52, 4.361, -4.367], [-3.779, 2.181, -4.367], [-2.518, 0.004, -4.368], [-6.295, 2.181, -4.364], [-3.775, -2.181, -4.368], [-1.26, 2.182, -4.365], [-5.04, 0.0, -4.365], [-5.035, -1.455, -3.858], [-1.262, 5.089, -3.855], [-3.779, 0.728, -3.858], [-5.037, 2.909, -3.855], [-1.26, 0.727, -3.855], [-2.52, 2.908, -3.858], [-2.518, -1.45, -3.858], [-5.036, -1.454, -2.313], [-1.259, 5.088, -2.313], [-3.777, 0.727, -2.313], [-5.036, 2.907, -2.313], [-1.259, 0.727, -2.313], [-2.518, 2.907, -2.313], [-2.518, -1.454, -2.313], [-3.777, -0.727, -1.799], [-5.036, 1.454, -1.799], [-2.518, 1.454, -1.799], [-3.777, 3.634, -1.799], [-5.036, -2.907, -1.799], [-1.259, 3.634, -1.799], [-1.259, -0.727, -1.799], [-3.777, -0.727, -0.257], [-5.036, 1.454, -0.257], [-2.518, 1.454, -0.257], [-3.777, 3.634, -0.257], [-5.036, -2.907, -0.257], [-1.259, 3.634, -0.257], [-1.259, -0.727, -0.257], [-2.518, 0.0, 0.257], [-3.777, 2.18, 0.257], [-1.259, 2.18, 0.257], [-2.518, 4.361, 0.257], [-3.777, -2.18, 0.257], [-5.036, 0.0, 0.257], [-1.259, 6.541, 0.257], [-2.518, 0.0, 1.799], [-3.777, 2.18, 1.799], [-1.259, 2.18, 1.799], [-2.518, 4.361, 1.799], [-3.777, -2.18, 1.799], [-5.036, 0.0, 1.799], [-1.259, 6.541, 1.799], [-1.259, 0.727, 2.313], [-2.518, 2.907, 2.313], [-5.036, -1.454, 2.313], [-1.259, 5.088, 2.313], [-2.518, -1.454, 2.313], [-3.777, 0.727, 2.313], [-5.036, 2.907, 2.313], [-1.258, 0.726, 3.856], [-2.517, 2.905, 3.855], [-5.036, -1.454, 3.856], [-1.256, 5.087, 3.855], [-2.516, -1.456, 3.856], [-3.776, 0.725, 3.855], [-5.033, 2.908, 3.855], [-2.518, 1.452, 4.369], [-5.033, 1.455, 4.367], [-3.775, -0.729, 4.368], [-3.774, 3.633, 4.371], [-5.034, -2.908, 4.367], [-1.256, -0.728, 4.367], [-1.26, 3.634, 4.368], [-2.51, 1.45, 5.913], [-5.033, 1.452, 5.91], [-3.775, 3.629, 5.914], [-3.777, -0.73, 5.913], [-5.032, -2.911, 5.912], [-1.256, 3.636, 5.914], [-1.258, -0.726, 5.912], [-2.517, 4.362, 6.421], [-1.254, 2.18, 6.422], [-5.033, 0.002, 6.426], [-3.772, 2.175, 6.42], [-2.519, -0.004, 6.424], [-5.032, -4.364, 6.424], [-3.772, -2.184, 6.423], [-1.257, 2.177, 7.97], [-2.516, 4.356, 7.974], [-3.771, 2.178, 7.966], [-5.033, -0.001, 7.974], [-3.768, -2.187, 7.972], [-2.515, 0.0, 7.977], [0.005, -0.003, 7.977], [-5.03, -1.458, 8.459], [-3.774, 0.733, 8.474], [-1.256, 0.722, 8.477], [-2.512, -1.455, 8.476], [-1.259, 5.087, 8.477], [-2.52, 2.901, 8.476], [-5.024, 2.899, 8.477], [-5.03, -1.458, 10.014], [-3.771, 0.719, 10.053], [-2.507, 2.904, 10.052], [-5.032, 2.906, 10.058], [-1.246, 0.724, 10.054], [-1.256, 5.077, 10.053], [-2.516, -1.452, 10.055], [-1.25, 3.6, 10.497], [-5.007, -2.891, 10.498], [-3.801, -0.717, 10.495], [-5.04, 1.442, 10.56], [-2.5, 1.443, 10.556], [-3.77, 3.641, 10.555], [-1.254, -0.732, 10.568], [-3.76, 2.162, 12.471], [-0.77, 1.046, 12.523], [-1.193, 4.482, 12.526], [-3.037, -1.228, 12.512], [-3.809, -2.944, 13.674], [-1.866, 2.57, 13.683], [-4.361, 0.319, 13.695], [-1.248, -0.749, 13.792], [-5.02, -1.464, 15.124], [-5.65, 1.824, 15.153], [-2.519, 0.704, 15.154], [-3.114, 3.977, 15.158], [-3.766, 2.156, 16.406], [-1.249, 4.338, 16.411], [-3.135, -1.114, 16.403], [-0.618, 1.066, 16.404], [-1.246, -0.745, 17.771], [-3.763, -2.919, 17.771], [-1.87, 2.527, 17.768], [-4.399, 0.342, 17.768], [-2.507, 0.706, 19.087], [-5.023, -1.477, 19.076], [-3.139, 3.976, 19.077], [-5.65, 1.795, 19.086], [-1.249, 4.335, 20.393], [-3.767, 2.148, 20.392], [-0.624, 1.063, 20.395], [-3.131, -1.112, 20.395], [-1.246, -0.748, 21.753], [-3.764, -2.927, 21.757], [-1.876, 2.524, 21.76], [-4.394, 0.344, 21.761]]}}, {"contact_face": "(111)", "contact_strains_percent": [1.5, 1.5], "area_angstrom2": 38.4, "formula": "C160Hf24", "electron_barrier_eV": 4.25, "hole_barrier_eV": 1.04, "interface_energy_J_per_m2": 3.56, "rough_electron_barriers_at_the_semiconductors_upper_and_lower_faces_from_the_field_in_its_middle_eV": [4.33, 4.18], "k_mesh": [6, 6, 1], "largest_force_eV_per_angstrom": 0.335, "relaxation_settled": true, "thickest_mixed_layer_angstrom": 0.0, "contact_atoms": 44, "contact_atoms_over_3.6_angstrom_from_the_semiconductors": 28, "structure_from_the_learned_potential": {"lattice_angstrom": [[-1.259, 6.541, 0.0], [-5.035, -4.361, 0.0], [1.883, 4.743, 36.105]], "species": ["Hf", "Hf", "Hf", "Hf", "C", "C", "C", "C", "Hf", "Hf", "Hf", "Hf", "C", "C", "C", "C", "C", "C", "C", "C", "C", "C", "C", "C", "C", "C", "C", "C", "C", "C", "C", "C", "C", "C", "C", "C", "C", "C", "C", "C", "C", "C", "C", "C", "C", "C", "C", "C", "C", "C", "C", "C", "C", "C", "C", "C", "C", "C", "C", "C", "C", "C", "C", "C", "C", "C", "C", "C", "C", "C", "C", "C", "C", "C", "C", "C", "C", "C", "C", "C", "C", "C", "C", "C", "C", "C", "C", "C", "C", "C", "C", "C", "C", "C", "C", "C", "C", "C", "C", "C", "C", "C", "C", "C", "C", "C", "C", "C", "C", "C", "C", "C", "C", "C", "C", "C", "C", "C", "C", "C", "C", "C", "C", "C", "C", "C", "C", "C", "C", "C", "C", "C", "C", "C", "C", "C", "C", "C", "C", "C", "C", "C", "C", "C", "C", "C", "C", "C", "C", "C", "C", "C", "Hf", "Hf", "Hf", "Hf", "C", "C", "C", "C", "Hf", "Hf", "Hf", "Hf", "C", "C", "C", "C", "Hf", "Hf", "Hf", "Hf", "C", "C", "C", "C", "Hf", "Hf", "Hf", "Hf", "C", "C", "C", "C"], "cartesian_positions_angstrom": [[-1.255, 2.168, -15.159], [-1.874, 5.431, -15.13], [-4.413, 3.256, -15.13], [-3.769, 0.001, -15.13], [-4.966, -3.61, -13.704], [-3.146, 1.728, -13.7], [-5.727, -0.336, -13.702], [-2.515, -1.468, -13.626], [-1.772, 0.362, -12.538], [-2.56, 3.52, -12.537], [-4.472, -1.737, -12.537], [-5.032, 1.446, -12.462], [-1.257, 2.174, -10.593], [-3.781, 2.189, -10.545], [-1.265, 6.526, -10.546], [-5.022, -0.004, -10.546], [-2.532, -0.011, -10.483], [-2.516, 4.379, -10.483], [-3.758, -2.193, -10.48], [-2.519, 2.908, -10.063], [-1.256, 0.716, -10.059], [-5.028, -1.454, -10.061], [-3.775, 0.725, -10.034], [-5.036, 2.903, -10.032], [-1.254, 5.083, -10.031], [-2.516, -1.456, -10.006], [-2.512, 2.908, -8.47], [-1.266, 0.73, -8.467], [-5.033, -1.456, -8.47], [-3.784, 0.739, -8.464], [-5.04, 2.906, -8.463], [-1.246, 5.094, -8.46], [-2.518, -1.454, -8.455], [-1.252, 3.636, -7.967], [-3.777, -0.718, -7.965], [-1.254, -0.728, -7.965], [-5.043, -2.909, -7.963], [-2.523, 1.457, -7.953], [-3.777, 3.63, -7.96], [-5.033, 1.462, -7.949], [-3.775, -0.731, -6.42], [-1.25, 3.64, -6.416], [-1.252, -0.722, -6.42], [-5.037, -2.906, -6.412], [-3.776, 3.634, -6.414], [-2.512, 1.457, -6.402], [-5.033, 1.453, -6.408], [-2.516, -0.003, -5.908], [-3.776, -2.182, -5.898], [-5.026, -0.0, -5.896], [-2.515, 4.362, -5.907], [-3.776, 2.183, -5.9], [-1.254, 2.189, -5.897], [-1.254, 6.542, -5.896], [-5.035, -0.003, -4.361], [-3.779, -2.181, -4.357], [-2.52, 0.007, -4.368], [-3.778, 2.182, -4.364], [-0.004, -0.001, -4.358], [-2.522, 4.364, -4.366], [-1.263, 2.182, -4.358], [-5.039, -1.455, -3.853], [-1.26, 5.083, -3.855], [-3.779, 0.73, -3.854], [-5.038, 2.905, -3.853], [-1.261, 0.728, -3.853], [-2.522, 2.91, -3.855], [-2.52, -1.447, -3.856], [-5.036, -1.454, -2.313], [-1.259, 5.088, -2.313], [-3.777, 0.727, -2.313], [-5.036, 2.907, -2.313], [-1.259, 0.727, -2.313], [-2.518, 2.907, -2.313], [-2.518, -1.454, -2.313], [-3.777, -0.727, -1.799], [-5.036, 1.454, -1.799], [-2.518, 1.454, -1.799], [-3.777, 3.634, -1.799], [-5.036, -2.907, -1.799], [-1.259, 3.634, -1.799], [-1.259, -0.727, -1.799], [-3.777, -0.727, -0.257], [-5.036, 1.454, -0.257], [-2.518, 1.454, -0.257], [-3.777, 3.634, -0.257], [-5.036, -2.907, -0.257], [-1.259, 3.634, -0.257], [-1.259, -0.727, -0.257], [-2.518, 0.0, 0.257], [-3.777, 2.18, 0.257], [-1.259, 2.18, 0.257], [-2.518, 4.361, 0.257], [-3.777, -2.18, 0.257], [-5.036, 0.0, 0.257], [-1.259, 6.541, 0.257], [-2.518, 0.0, 1.799], [-3.777, 2.18, 1.799], [-1.259, 2.18, 1.799], [-2.518, 4.361, 1.799], [-3.777, -2.18, 1.799], [-5.036, 0.0, 1.799], [-1.259, 6.541, 1.799], [-1.259, 0.727, 2.313], [-2.518, 2.907, 2.313], [-5.036, -1.454, 2.313], [-1.259, 5.088, 2.313], [-2.518, -1.454, 2.313], [-3.777, 0.727, 2.313], [-5.036, 2.907, 2.313], [-1.258, 0.73, 3.854], [-2.516, 2.904, 3.851], [-5.035, -1.455, 3.853], [-1.261, 5.087, 3.859], [-2.513, -1.454, 3.856], [-3.773, 0.722, 3.853], [-5.029, 2.907, 3.858], [-3.768, 3.634, 4.372], [-5.032, 1.451, 4.37], [-1.259, 3.629, 4.368], [-5.034, -2.909, 4.371], [-3.775, -0.731, 4.375], [-1.257, -0.721, 4.373], [-2.519, 1.453, 4.367], [-3.767, 3.629, 5.912], [-1.261, 3.629, 5.908], [-2.513, 1.453, 5.906], [-3.777, -0.727, 5.917], [-1.26, -0.728, 5.92], [-5.03, 1.449, 5.919], [-5.032, -2.909, 5.917], [-1.259, 2.177, 6.416], [-2.513, 0.006, 6.421], [-5.046, -0.004, 6.422], [-2.51, 4.358, 6.418], [-3.769, 2.18, 6.418], [-3.768, -2.191, 6.415], [-5.032, -4.364, 6.424], [-5.04, -0.005, 7.991], [-2.518, 0.004, 7.991], [-3.766, -2.177, 7.987], [-1.252, 2.184, 7.998], [-2.514, 4.364, 7.998], [-3.781, 2.171, 7.999], [0.002, 0.006, 8.021], [-2.512, -1.438, 8.437], [-3.79, 0.711, 8.44], [-5.016, -1.463, 8.437], [-2.52, 2.904, 8.516], [-1.271, 0.738, 8.52], [-1.258, 5.076, 8.52], [-5.018, 2.917, 8.518], [-5.032, -4.355, 10.456], [-0.705, 3.379, 10.483], [-3.017, 1.112, 10.486], [-3.823, 4.249, 10.487], [-1.896, -0.426, 11.615], [-4.456, -2.5, 11.616], [-4.972, 0.756, 11.616], [-2.516, 2.911, 11.735], [-3.775, -0.721, 13.076], [-1.904, 4.732, 13.102], [-1.244, 1.472, 13.102], [-4.398, 2.532, 13.102], [-5.661, -1.086, 14.356], [-3.147, 1.092, 14.356], [-5.034, -4.356, 14.359], [-2.517, -2.173, 14.355], [-1.889, -0.355, 15.716], [-4.402, -2.536, 15.717], [-2.516, 2.913, 15.722], [-5.035, 0.73, 15.718], [-1.26, 1.459, 17.03], [-3.776, -0.722, 17.032], [-1.888, 4.73, 17.03], [-4.405, 2.549, 17.03], [-2.514, -2.173, 18.344], [-5.037, -4.351, 18.342], [-3.149, 1.095, 18.344], [-5.665, -1.083, 18.353], [-1.889, -0.357, 19.706], [-4.406, -2.537, 19.705], [-2.518, 2.912, 19.706], [-5.038, 0.734, 19.706]]}, "structure_relaxed_in_r2scan": {"lattice_angstrom": [[-1.259, 6.541, 0.0], [-5.035, -4.361, 0.0], [1.882, 4.737, 36.131]], "species": ["Hf", "Hf", "Hf", "Hf", "C", "C", "C", "C", "Hf", "Hf", "Hf", "Hf", "C", "C", "C", "C", "C", "C", "C", "C", "C", "C", "C", "C", "C", "C", "C", "C", "C", "C", "C", "C", "C", "C", "C", "C", "C", "C", "C", "C", "C", "C", "C", "C", "C", "C", "C", "C", "C", "C", "C", "C", "C", "C", "C", "C", "C", "C", "C", "C", "C", "C", "C", "C", "C", "C", "C", "C", "C", "C", "C", "C", "C", "C", "C", "C", "C", "C", "C", "C", "C", "C", "C", "C", "C", "C", "C", "C", "C", "C", "C", "C", "C", "C", "C", "C", "C", "C", "C", "C", "C", "C", "C", "C", "C", "C", "C", "C", "C", "C", "C", "C", "C", "C", "C", "C", "C", "C", "C", "C", "C", "C", "C", "C", "C", "C", "C", "C", "C", "C", "C", "C", "C", "C", "C", "C", "C", "C", "C", "C", "C", "C", "C", "C", "C", "C", "C", "C", "C", "C", "C", "C", "Hf", "Hf", "Hf", "Hf", "C", "C", "C", "C", "Hf", "Hf", "Hf", "Hf", "C", "C", "C", "C", "Hf", "Hf", "Hf", "Hf", "C", "C", "C", "C", "Hf", "Hf", "Hf", "Hf", "C", "C", "C", "C"], "cartesian_positions_angstrom": [[-1.251, 2.203, -15.18], [-1.879, 5.46, -15.15], [-4.414, 3.294, -15.15], [-3.765, 0.033, -15.149], [-4.966, -3.57, -13.726], [-3.142, 1.747, -13.722], [-5.735, -0.32, -13.733], [-2.512, -1.441, -13.671], [-1.766, 0.392, -12.541], [-2.563, 3.549, -12.545], [-4.468, -1.704, -12.543], [-5.032, 1.466, -12.456], [-1.26, 2.185, -10.587], [-3.788, 2.201, -10.548], [-1.272, 6.529, -10.551], [-5.019, 0.003, -10.549], [-2.554, -0.012, -10.497], [-2.514, 4.4, -10.492], [-3.748, -2.2, -10.494], [-2.525, 2.919, -10.064], [-1.267, 0.722, -10.067], [-5.027, -1.451, -10.066], [-3.778, 0.736, -10.041], [-5.044, 2.909, -10.041], [-1.257, 5.088, -10.041], [-2.518, -1.451, -10.021], [-2.511, 2.902, -8.475], [-1.257, 0.729, -8.478], [-5.037, -1.457, -8.478], [-3.775, 0.731, -8.471], [-5.039, 2.897, -8.471], [-1.25, 5.081, -8.471], [-2.518, -1.46, -8.465], [-1.257, 3.63, -7.972], [-3.776, -0.727, -7.968], [-1.256, -0.73, -7.971], [-5.035, -2.908, -7.975], [-2.514, 1.452, -7.976], [-3.776, 3.625, -7.97], [-5.033, 1.448, -7.962], [-3.777, -0.735, -6.418], [-1.258, 3.625, -6.422], [-1.259, -0.731, -6.42], [-5.038, -2.916, -6.423], [-3.778, 3.626, -6.42], [-2.513, 1.449, -6.425], [-5.036, 1.444, -6.416], [-2.517, -0.004, -5.91], [-3.78, -2.188, -5.911], [-5.035, -0.011, -5.908], [-2.517, 4.353, -5.912], [-3.774, 2.172, -5.913], [-1.257, 2.174, -5.909], [-1.259, 6.534, -5.912], [-5.033, -0.004, -4.366], [-3.777, -2.187, -4.366], [-2.516, -0.002, -4.365], [-3.774, 2.175, -4.37], [0.005, -0.007, -4.37], [-2.516, 4.352, -4.365], [-1.256, 2.173, -4.365], [-5.034, -1.457, -3.855], [-1.258, 5.082, -3.856], [-3.775, 0.724, -3.854], [-5.033, 2.9, -3.855], [-1.252, 0.719, -3.856], [-2.515, 2.897, -3.854], [-2.517, -1.458, -3.859], [-5.036, -1.454, -2.313], [-1.259, 5.088, -2.313], [-3.777, 0.727, -2.313], [-5.036, 2.907, -2.313], [-1.259, 0.727, -2.313], [-2.518, 2.907, -2.313], [-2.518, -1.454, -2.313], [-3.777, -0.727, -1.799], [-5.036, 1.454, -1.799], [-2.518, 1.454, -1.799], [-3.777, 3.634, -1.799], [-5.036, -2.907, -1.799], [-1.259, 3.634, -1.799], [-1.259, -0.727, -1.799], [-3.777, -0.727, -0.257], [-5.036, 1.454, -0.257], [-2.518, 1.454, -0.257], [-3.777, 3.634, -0.257], [-5.036, -2.907, -0.257], [-1.259, 3.634, -0.257], [-1.259, -0.727, -0.257], [-2.518, 0.0, 0.257], [-3.777, 2.18, 0.257], [-1.259, 2.18, 0.257], [-2.518, 4.361, 0.257], [-3.777, -2.18, 0.257], [-5.036, 0.0, 0.257], [-1.259, 6.541, 0.257], [-2.518, 0.0, 1.799], [-3.777, 2.18, 1.799], [-1.259, 2.18, 1.799], [-2.518, 4.361, 1.799], [-3.777, -2.18, 1.799], [-5.036, 0.0, 1.799], [-1.259, 6.541, 1.799], [-1.259, 0.727, 2.313], [-2.518, 2.907, 2.313], [-5.036, -1.454, 2.313], [-1.259, 5.088, 2.313], [-2.518, -1.454, 2.313], [-3.777, 0.727, 2.313], [-5.036, 2.907, 2.313], [-1.257, 0.723, 3.854], [-2.518, 2.906, 3.854], [-5.037, -1.454, 3.858], [-1.26, 5.087, 3.854], [-2.522, -1.456, 3.86], [-3.774, 0.728, 3.861], [-5.039, 2.903, 3.854], [-3.78, 3.629, 4.364], [-5.039, 1.452, 4.372], [-1.26, 3.634, 4.366], [-5.037, -2.91, 4.371], [-3.78, -0.726, 4.373], [-1.258, -0.729, 4.37], [-2.512, 1.454, 4.367], [-3.776, 3.631, 5.908], [-1.255, 3.634, 5.909], [-2.517, 1.452, 5.911], [-3.774, -0.731, 5.92], [-1.258, -0.732, 5.925], [-5.03, 1.451, 5.927], [-5.038, -2.911, 5.926], [-1.267, 2.184, 6.419], [-2.516, 0.005, 6.414], [-5.038, -0.005, 6.416], [-2.515, 4.348, 6.42], [-3.768, 2.184, 6.422], [-3.772, -2.19, 6.415], [-5.033, -4.366, 6.442], [-5.029, -0.014, 7.988], [-2.519, 0.005, 7.982], [-3.76, -2.178, 7.983], [-1.248, 2.182, 7.991], [-2.524, 4.359, 7.99], [-3.768, 2.172, 7.995], [0.004, -0.006, 8.043], [-2.512, -1.428, 8.438], [-3.793, 0.711, 8.44], [-5.007, -1.474, 8.442], [-2.51, 2.906, 8.51], [-1.275, 0.748, 8.508], [-1.266, 5.054, 8.51], [-5.003, 2.912, 8.512], [-5.045, -4.341, 10.447], [-0.714, 3.398, 10.464], [-3.027, 1.13, 10.478], [-3.834, 4.262, 10.482], [-1.907, -0.387, 11.642], [-4.444, -2.498, 11.654], [-4.997, 0.766, 11.639], [-2.521, 2.934, 11.732], [-3.786, -0.715, 13.084], [-1.91, 4.744, 13.112], [-1.255, 1.478, 13.108], [-4.412, 2.543, 13.11], [-5.67, -1.066, 14.362], [-3.151, 1.116, 14.361], [-5.04, -4.336, 14.359], [-2.522, -2.153, 14.37], [-1.898, -0.344, 15.726], [-4.406, -2.52, 15.728], [-2.523, 2.926, 15.729], [-5.043, 0.74, 15.727], [-1.263, 1.476, 17.044], [-3.782, -0.702, 17.036], [-1.892, 4.75, 17.037], [-4.411, 2.566, 17.041], [-2.518, -2.151, 18.352], [-5.041, -4.332, 18.349], [-3.151, 1.119, 18.352], [-5.666, -1.063, 18.358], [-1.891, -0.342, 19.723], [-4.41, -2.516, 19.716], [-2.522, 2.929, 19.713], [-5.042, 0.746, 19.714]]}}], "run_times": ["structure search with the learned potential PET-MAD, 2 runs (184 atoms): 1,011 to 1,021 s each on 16 vCPUs (AMD EPYC).", "r²SCAN relaxation in our DFT code, 2 runs (184 atoms): 229 to 308 s each on 16 vCPUs (AMD EPYC).", "r²SCAN single point in our DFT code (184 atoms): 886 s on 16 vCPUs (AMD EPYC).", "r²SCAN single point in our DFT code (184 atoms): 237 s on 16 vCPUs (AMD EPYC)."]}